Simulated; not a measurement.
{"formula": "Ta2Nb3Mo3", "space_group": "Immm", "property": "optical response and colour of a metal", "method": {"name": "r²SCAN", "program": "dft", "known_error": "In our tests on 21 metals, its reflectance near 633 nm missed the measured one by 4 percentage points in the median, but by 19 to 28 in copper, TiN and AuAl₂, and in an earlier test by 38 in VN."}, "notes": ["The spectrum is that of independent particles, without local fields or spin–orbit coupling. The free electrons' damping isn't calculated, but taken as 0.1 eV. The transitions between bands are smeared by 0.1 eV, and their lifetimes, which would smooth peaks and dips, are left out.", "A reflectance is a flat surface's at normal incidence, and the colour is that of its mirror reflection in daylight. They and ε are means over polarisations. The film is free-standing and has that mean ε, and the sunlight is AM1.5G. The sphere is far smaller than the wavelength, and a value for a range is a mean over photon energy.", "The lowest plasmon is taken as the first energy at which ε₁ rises through zero with an ε₂ under 2, or under 5 if that zero is sharp. The strongest peak of energy loss can lie far higher. Over 8 eV ε₁ often grazes zero, so the plasmon can be many eV wide, and another zero could have counted. Its energy hasn't been tested against measurement."], "values": {"unscreened_plasma_energy_of_free_electrons_eV": 6.77, "least_unscreened_plasma_energy_over_polarisations_eV": 5.72, "polarisation_of_plasmon_and_onset": "along a", "lowest_plasmon_eV": 14.18, "interband_onset_eV": null, "reflectance_percent": {"450 nm": 57, "550 nm": 58, "633 nm": 61, "650 nm": 61}, "permittivity_at_633_nm": {"ε1": -4.2, "ε2": 26}, "interband_ε2": {"0.5 eV": 112, "0.75 eV": 49, "1 eV": 29, "1.25 eV": 26, "1.5 eV": 28, "2 eV": 25, "3 eV": 19, "5 eV": 20}, "plasmonic_quality_−ε1/ε2_at_633_nm": 0.17, "colour_CIELAB": {"L*": 81, "a*": 2, "b*": 1, "C*": 2}, "sunlight_absorbed_by_an_opaque_piece_percent": 33, "daylight_through_a_10_nm_film_percent": 18, "width_of_hyperbolic_range_eV": 0.0, "absorption_of_a_small_sphere_in_water_um2_per_um3": {"400 to 700 nm": 12, "700 to 1350 nm": 4.1}, "mean_interband_ε2_from_800_to_2500_nm": 41}, "structure": {"cell": {"a": 3.234, "b": 4.651, "c": 18.101}, "sites": [["Ta", "4i", 0, 0, 0.2456], ["Nb", "2a", 0, 0, 0], ["Nb", "4j", 0.5, 0, 0.3781], ["Mo", "2c", 0.5, 0.5, 0], ["Mo", "4j", 0.5, 0, 0.1248]], "relaxed_in": "r²SCAN", "starting_structure": "a calculated one from the Alexandria database"}, "ground_state": {"method": "r²SCAN", "program": "dft", "energy_above_hull_meV_per_atom": 27, "magnetic_order": "none"}, "notes_on_the_results": {"notes": ["The free electrons' plasma energy is 6.77 eV (7.5 along a, 6.9 along b and 5.7 along c). The plasmon is given for light polarised along a, where the crystal conducts best. That polarisation's ε₁ first rises through zero at 3.30 eV, but with an ε₂ of 17 that is too damped to count as a plasmon. The lowest zero that is sharp, or has little loss, is the plasmon at 14.18 eV.", "For light polarised along a, the ε₂ of the transitions between bands is already over 1 at 0.3 eV, the lowest energy that is looked at, so no onset is given. A clear window, in which it stays under 1 just above the plasmon, is looked for only where the plasmon lies under 5 eV.", "At 633 nm, depending on the polarisation, it reflects 62% along a, 57% along b and 62% along c, a contrast of 5 points.", "The absorption of a small sphere of it in water has no strong, clear peak between 0.5 and 5 eV, but rises to 27 μm² per μm³ by 5 eV. The sphere's plasmon needs ε₁ near −3.5 and a small ε₂.", "From 3.79 eV to 4.17 eV, ε₁ is negative for one polarisation and positive for another, and that is the widest of several such stretches. But to count as hyperbolic it has to be larger in size than ε₂ in both, and no such range is 0.05 eV wide. Within that stretch it comes nearest at 4.04 eV, where ε is 0.60 + 21i along a, −1.4 + 18i along b and 1.7 + 20i along c."]}, "run_times": {"this_property": ["r²SCAN single point with independent-particle optics (8 atoms, 480 k-points, 240-point k-mesh for the optics, 137 bands, k·p interpolation between the k-points): 2.0 min on 4 vCPUs (AMD EPYC)."]}}